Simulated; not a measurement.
{"formula": "Zr2CuAs", "space_group": "Amm2", "property": "optical response and colour of a metal", "method": {"name": "r²SCAN", "program": "dft", "known_error": "In our tests on 21 metals, its reflectance near 633 nm missed the measured one by 4 percentage points in the median, but by 19 to 28 in copper, TiN and AuAl₂, and in an earlier test by 38 in VN."}, "notes": ["The spectrum is that of independent particles, without local fields or spin–orbit coupling. The free electrons' damping isn't calculated, but taken as 0.1 eV. The transitions between bands are smeared by 0.1 eV, and their lifetimes, which would smooth peaks and dips, are left out.", "A reflectance is a flat surface's at normal incidence, and the colour is that of its mirror reflection in daylight. They and ε are means over polarisations. The film is free-standing and has that mean ε, and the sunlight is AM1.5G. The sphere is far smaller than the wavelength, and a value for a range is a mean over photon energy. The dip is the lowest clear local minimum from 390 to 750 nm, and its place is only rough.", "r²SCAN puts the filled d bands of Cu too high, so any transitions from them begin too low, in a true metal by some tenths of an eV.", "The lowest plasmon is taken as the first energy at which ε₁ rises through zero with an ε₂ under 2, or under 5 if that zero is sharp. The strongest peak of energy loss can lie far higher. Over 8 eV ε₁ often grazes zero, so the plasmon can be many eV wide, and another zero could have counted. Its energy hasn't been tested against measurement."], "structure": {"cell": {"a": 3.761, "b": 3.765, "c": 10.192}, "sites": [["Zr", "2a", 0, 0, 0], ["Zr", "2b", 0.5, 0, 0.299], ["Cu", "2a", 0, 0, 0.7287], ["As", "2b", 0.5, 0, 0.5764]], "relaxed_in": "r²SCAN", "starting_structure": "a calculated one from the Alexandria database"}, "values": {"unscreened_plasma_energy_of_free_electrons_eV": 3.81, "least_unscreened_plasma_energy_over_polarisations_eV": 3.14, "polarisation_of_plasmon_and_onset": "along a", "lowest_plasmon_eV": 17.33, "interband_onset_eV": null, "reflectance_percent": {"450 nm": 48, "550 nm": 46, "633 nm": 44, "650 nm": 44}, "permittivity_at_633_nm": {"ε1": 9.1, "ε2": 15}, "dip_in_reflectance": {"wavelength_nm": 700, "reflectance_percent": 42}, "interband_ε2": {"0.5 eV": 26, "0.75 eV": 21, "1 eV": 21, "1.25 eV": 14, "1.5 eV": 15, "2 eV": 15, "3 eV": 14, "5 eV": 10}, "colour_CIELAB": {"L*": 73, "a*": 0, "b*": -1, "C*": 1}, "sunlight_absorbed_by_an_opaque_piece_percent": 52, "daylight_through_a_10_nm_film_percent": 27, "width_of_hyperbolic_range_eV": 0.0, "absorption_of_a_small_sphere_in_water_um2_per_um3": {"400 to 700 nm": 13, "700 to 1350 nm": 6.6}, "mean_interband_ε2_from_800_to_2500_nm": 19}, "ground_state": {"method": "r²SCAN", "program": "dft", "energy_above_hull_meV_per_atom": 23, "magnetic_order": "none"}, "notes_on_the_results": {"notes": ["The free electrons' plasma energy is 3.81 eV (4.7 along a, 3.4 along b and 3.1 along c). The plasmon is given for light polarised along a, where the crystal conducts best. That polarisation's ε₁ first rises through zero at 0.94 eV, but with an ε₂ of 23 that is too damped to count as a plasmon. The lowest zero that is sharp, or has little loss, is the plasmon at 17.33 eV.", "Up to 8 eV, the mean ε₂ of the transitions between bands has a local peak of 33 at 0.4 eV. For light polarised along a, the ε₂ of the transitions between bands is already over 1 at 0.3 eV, the lowest energy that is looked at, so no onset is given. A clear window, in which it stays under 1 just above the plasmon, is looked for only where the plasmon lies under 5 eV.", "At 633 nm, depending on the polarisation, it reflects 44% along a, 46% along b and 43% along c, a contrast of 3 points.", "The absorption of a small sphere of it in water has no strong, clear peak between 0.5 and 5 eV, but rises to 43 μm² per μm³ by 5 eV. The sphere's plasmon needs ε₁ near −3.5 and a small ε₂.", "From 4.74 eV to 5.48 eV, ε₁ is negative for one polarisation and positive for another, and that is the widest of several such stretches. But to count as hyperbolic it has to be larger in size than ε₂ in both, and no such range is 0.05 eV wide. Within that stretch it comes nearest at 5.40 eV, where ε is −0.38 + 9.3i along a, 0.63 + 9.0i along b and 2.0 + 9.3i along c."]}, "run_times": {"this_property": ["r²SCAN single point with independent-particle optics (4 atoms, 864 k-points, 432-point k-mesh for the optics, 62 bands, k·p interpolation between the k-points): 26 s on 4 vCPUs (AMD EPYC)."]}}